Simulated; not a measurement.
{"material": "amorphous Ge₂₈Sn₆Te₄₅Se₂₁", "nominal_atomic_percent": {"Ge": 28.0, "Se": 21.0, "Sn": 6.0, "Te": 45.0}, "how_its_cells_were_made": "A learned potential (a NEP) cooled 6 melts of about 100 atoms (starting temperature 1200 K) at 0.7 K/ps, under 0.3 GPa, and another, PET-MAD, annealed them. VASP, in r²SCAN+rVV10 without spin, then relaxed each glass's atoms and volume at 0 K. The melts were cooled under a load, which was chosen to bring six trial glasses near their measured densities. So fast a quench leaves more disorder than a real glass has, and the composition may really crystallise or unmix.", "cell": "Number 4 of 6. One cell's values scatter about the glass's.", "atoms_in_the_cell": {"Ge": 28, "Se": 21, "Sn": 6, "Te": 45}, "structure": {"method": "A learned potential's quench, last relaxed in r²SCAN+rVV10 by our DFT code.", "cubic_cell_side_angstrom": 14.667, "positions_angstrom": {"Ge": [[12.26, 8.81, 10.21], [10.07, 5.66, 12.07], [4.58, 2.66, 3.27], [14.38, 13.96, 8.02], [9.58, 10.03, 6.5], [0.54, 6.23, 1.2], [0.52, 0.2, 11.5], [6.63, 8.35, 7.29], [13.74, 10.42, 7.0], [6.88, 14.21, 11.9], [8.86, 12.96, 0.23], [4.79, 13.75, 2.9], [5.78, 5.57, 5.26], [1.36, 13.03, 3.7], [2.14, 0.25, 5.25], [7.47, 2.73, 10.4], [0.45, 8.52, 4.16], [4.96, 14.51, 10.3], [2.95, 10.31, 1.83], [11.92, 8.65, 13.81], [9.63, 4.61, 8.05], [3.1, 6.18, 1.63], [11.58, 14.64, 13.52], [5.21, 9.36, 12.48], [2.2, 4.99, 12.93], [11.31, 5.15, 0.83], [12.18, 2.16, 9.64], [4.57, 10.94, 9.5]], "Se": [[7.21, 1.8, 12.62], [5.04, 7.54, 11.02], [6.29, 8.78, 14.5], [4.46, 9.32, 7.74], [4.05, 3.91, 11.93], [0.79, 12.12, 6.99], [3.88, 7.05, 4.79], [0.46, 8.68, 7.78], [5.98, 1.01, 2.24], [8.41, 9.2, 8.55], [2.35, 10.86, 4.2], [4.81, 13.06, 8.44], [4.48, 14.22, 5.23], [13.86, 13.33, 10.27], [2.2, 2.12, 3.48], [5.14, 3.27, 5.51], [6.11, 11.82, 2.7], [3.13, 6.94, 13.99], [6.34, 10.91, 11.05], [11.08, 6.96, 2.36], [6.16, 6.02, 7.57]], "Sn": [[13.16, 6.97, 8.24], [5.71, 5.99, 13.06], [1.77, 4.74, 4.97], [4.2, 2.12, 14.01], [5.62, 11.29, 5.33], [13.59, 2.92, 13.43]], "Te": [[11.7, 4.86, 9.89], [8.81, 5.03, 0.01], [10.46, 12.31, 12.72], [5.28, 2.08, 9.06], [8.13, 5.76, 4.06], [11.47, 4.17, 6.09], [8.19, 12.53, 6.59], [12.34, 2.85, 1.57], [9.03, 7.9, 0.85], [1.58, 1.12, 7.87], [9.33, 13.85, 4.41], [2.3, 5.57, 8.84], [0.33, 2.58, 10.58], [14.19, 14.44, 13.95], [11.7, 10.94, 8.63], [8.82, 1.72, 5.37], [10.93, 2.05, 12.09], [8.99, 13.41, 10.57], [3.03, 10.63, 13.14], [7.64, 5.29, 10.66], [1.54, 3.34, 0.23], [8.52, 3.28, 2.97], [12.08, 14.27, 6.81], [9.54, 10.85, 1.8], [2.21, 10.57, 10.54], [2.61, 13.61, 1.46], [13.24, 0.9, 4.67], [5.16, 4.44, 1.46], [12.04, 11.15, 0.65], [6.35, 12.94, 14.11], [4.65, 8.17, 2.5], [1.0, 6.48, 11.05], [3.03, 14.34, 12.11], [12.84, 9.94, 4.64], [13.51, 13.44, 2.96], [14.66, 4.56, 7.5], [0.49, 9.01, 1.48], [10.25, 0.53, 1.07], [13.81, 9.67, 12.13], [11.42, 6.94, 6.05], [14.07, 5.77, 3.6], [9.31, 1.91, 8.7], [7.4, 8.87, 4.85], [12.88, 5.87, 13.5], [10.05, 8.5, 11.68]]}}, "density": {"method": "The volume that VASP's r²SCAN+rVV10 gave after the learned potential's quench.", "known_error": "It was about 4% under the measured density in 32 chalcogenide glasses and films.", "g_per_cm3": 5.34}, "thermal_conductivity": {"method": "Calculated by the harmonic theory of Allen and Feldman, in r²SCAN+rVV10 without spin, by our plane-wave PAW DFT code. That relaxed the cell's atoms again at its volume, to 0.003 eV/Å, and found its force constants by perturbation theory, at 300 eV and Γ. They were interpolated to 4×4×4 wavevectors. The long-ranged forces of the Born charges are left out in this cell, where the filled and empty levels at that k-point, which may be a defect's, lie within 0.5 eV, and the levels there are smeared by 0.05 eV. A mode's diffusivity sums its couplings to the others by the heat flux, and we gave that sum's delta function a Gaussian's standard deviation of 0.32 meV, which is four spacings of the lower half of the modes. The modes have Bose–Einstein statistics, and the structure is frozen at every temperature. Anharmonicity, the long free paths of sound waves, any electrons' heat and a film's interfaces are left out.", "known_error": "It usually reads low, and it failed its check on changes. For about 35 chalcogenide glasses and films at room temperature, it gave a median of about 0.75 of the measured value, and 0.6 to 1.15 for eight in ten. Most bulk selenides read about 0.7, as did Ge₂Sb₂Te₅, the best-measured film, while one laboratory's films and two Te-rich glasses mostly read high. It followed the changes among bulk Ge–Ga–Se glasses, but among like tellurides it did worse than assuming none. Other temperatures are unchecked, and many such glasses soften or crystallise below 600 K.", "cautions": ["Some of these results are doubtful; see the notes after them."], "at_300_k_w_per_m_k": 0.148, "along_x_y_and_z_at_300_k_w_per_m_k": [0.131, 0.178, 0.135], "by_temperature_w_per_m_k": {"100 K": 0.139, "150 K": 0.144, "200 K": 0.146, "250 K": 0.147, "300 K": 0.148, "400 K": 0.148, "500 K": 0.149, "600 K": 0.149}, "notes_on_the_results": {"cautions": ["In this cell, some interpolated modes away from Γ are imaginary, and are left out."]}}, "run_times": ["r²SCAN+rVV10 relaxation, perturbation theory and Allen–Feldman sums in our DFT code (100 atoms): 1,223 s on 16 vCPUs (AMD EPYC)."]}